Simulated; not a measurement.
{"formula": "C7H5ClN2O", "space_group": "P2_1/c", "property": "Bader charges", "method": {"name": "r²SCAN+rVV10, with Bader's analysis of the density", "program": "our DFT code", "known_error": "In our tests on over 100 crystals, our DFT code's and VASP's mean charges of an element differed by 0.01 e in the median, and by about 0.3 e at most, in perchlorates, where our DFT code's match a calculation with all the electrons."}, "notes": ["Sites are numbered by element in the order of the structure's list, and are given only where an element's atoms differ by 0.05 e or more.", "A Bader charge is not an oxidation state: in a salt it's usually smaller, and in an alloy it also counts how the atoms share the space.", "Our own script averages the atoms' charges, and gives any maximum of the density on a bond between two like atoms of a non-metal or metalloid to those atoms.", "The remaining notes are on the crystal's structure and ground state.", "In a crystal of molecules, the gap in r²SCAN+rVV10 was typically 35 to 45% narrower than by G₀W₀ in our tests."], "structure": {"cell": {"a": 9.281, "b": 3.67, "c": 19.954, "beta": 105.68}, "sites": [["C", "4e", 0.061, 0.182, 0.1186], ["C", "4e", 0.1005, 0.4351, 0.6877], ["C", "4e", 0.1675, 0.14, 0.0831], ["C", "4e", 0.2414, 0.5849, 0.7167], ["C", "4e", 0.294, 0.1301, 0.0065], ["C", "4e", 0.3083, 0.5145, 0.6115], ["C", "4e", 0.3484, 0.6317, 0.6803], ["H", "4e", 0.0474, 0.7001, 0.9055], ["H", "4e", 0.0219, 0.0918, 0.2187], ["H", "4e", 0.2419, 0.172, 0.4083], ["H", "4e", 0.4219, 0.1381, 0.9382], ["H", "4e", 0.4562, 0.7543, 0.7039], ["O", "4e", 0.1589, 0.2352, 0.0152], ["N", "4e", 0.3157, 0.1795, 0.9441], ["N", "4e", 0.3862, 0.5195, 0.5613], ["Cl", "4e", 0.2861, 0.7261, 0.8035]], "relaxed_in": "r²SCAN+rVV10", "starting_structure": "a measured one from the Crystallography Open Database"}, "values": {"mean_charges_e": {"C": 0.4, "H": 0.24, "O": -1.15, "N": -1.3, "Cl": -0.28}, "charges_of_unlike_sites_e": {"C1": 0.05, "C2": 0.02, "C3": 0.41, "C4": 0.04, "C5": 1.8, "C6": 0.46, "C7": 0.04, "H1": 0.07, "H2": 0.07, "H3": 0.45, "H4": 0.53, "H5": 0.09, "N1": -1.33, "N2": -1.26}, "mean_basin_volumes_Å3": {"C": 9.0, "H": 4.9, "O": 14.5, "N": 16.6, "Cl": 28.4}}, "ground_state": {"method": "r²SCAN+rVV10", "program": "our DFT code", "energy_above_hull_meV_per_atom": 281, "magnetic_order": "none"}, "run_times": {"this_property": ["Our DFT code, r²SCAN+rVV10 single point with Bader charges (64 atoms, 72 k-points): 29 s on 16 vCPUs (AMD EPYC)."]}}